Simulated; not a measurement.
{"formula": "CdCo4O8", "space_group": "C2/m", "property": "band gap", "method": {"name": "HSE06, without phonons or spin–orbit coupling", "program": "dft", "known_error": "In our tests on 44 magnetic insulators of 3d metals, HSE06 missed the measured gap, mostly an edge of absorption, by 0.7 eV on average, and was usually too wide."}, "notes": ["Coordinates of k are in the reciprocal axes of the conventional cell.", "The remaining notes are on the crystal's structure and ground state.", "r²SCAN+U can choose the wrong magnetic order, or give one to a crystal that really has none.", "With a U, an order of the d orbitals can distort a crystal far more than it really does."], "structure": {"cell": {"a": 9.708, "b": 5.611, "c": 6.225, "beta": 120.16}, "sites": [["Cd", "2a", 0, 0, 0], ["Co", "2c", 0, 0, 0.5], ["Co", "2d", 0, 0.5, 0.5], ["Co", "4f", 0.25, 0.25, 0.5], ["O", "4i", 0.2259, 0, 0.6739], ["O", "4i", 0.2718, 0, 0.3164], ["O", "8j", 0.028, 0.2473, 0.3177]], "relaxed_in": "r²SCAN+U (U = 2.3 eV on Co)", "starting_structure": "a calculated one from the Alexandria database"}, "values": {"band_gap_eV": 2.4, "gap_type": "indirect, but nearly direct", "valence_top_at": "zone-boundary point k = (1, 0, 0)", "conduction_bottom_at": "Γ", "least_direct_gap_eV": 2.43, "least_direct_gap_at": "zone-boundary point k = (1, 0, 0)", "sizes_of_the_largest_moments_within_atomic_spheres_μB": {"Co": 1.01}}, "ground_state": {"method": "r²SCAN+U", "program": "dft", "energy_above_hull_meV_per_atom": 63, "band_gap_eV": 1.43, "magnetic_order": "antiferromagnetic"}, "notes_on_the_results": {"notes": ["The remaining notes are on the crystal's structure and ground state.", "The crystal's relaxation began in space group R-3m with 13 atoms in the primitive cell, and didn't keep that symmetry."]}, "run_times": {"this_property": ["HSE06 single point with band energies (13 atoms, 48 k-points, bands at 3 k-points, spin-polarised): 1.9 min on 16 vCPUs (Intel Xeon)."]}}